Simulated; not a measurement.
{"series": "Fe on Ge's site in ordered SiGe, at each charge, as a scatterer of heat", "what_changes": "the charge", "about": "These values are gathered from the members' own records, and the series may have further members that aren't given here. A pair of members is compared in the methods that have both. The methods disagree on it if two put it in opposite orders, each by more than any stated margin, and it's otherwise too close to tell if one is within that margin. Signs are counted likewise. A percentage is null where the mean size is within the margin. Agreement between methods doesn't show that they're right.", "quantities": [{"quantity": "the thermal resistivity that 1e20 defects per cm³ add at 300 K, in m K/kW", "methods_and_checks": ["Each value is from VASP's force constants in that method, our T-matrix for one defect, and phono3py's Boltzmann equation, with our own sum over the three lowest branches. HSE06 and PBEsol take part of their force constants from r²SCAN, so the three aren't independent. Scattering by free carriers is left out, and for dopants that give them the measured added resistivity is typically four times r²SCAN's. For other impurities r²SCAN's is typically off by a factor of 1.6, either way. Both missed our pass mark of 1.5. Defects nearly always lower the conductivity, so the tally of signs says little here."], "members": [{"member": "a charge of 0", "r²SCAN": 3.86, "HSE06": 4.15, "PBEsol": 5.26}, {"member": "a charge of −1", "note": "It's rough in every method, for a reason that its own record gives.", "r²SCAN": 23.4, "HSE06": 22.4, "PBEsol": 21.2}], "agreement": {"all methods": {"on_each_member's_sign": {"agree": 2, "disagree": 0}, "on_each_pair's_order": {"agree": 1, "disagree": 0}}, "HSE06 against r²SCAN": {"on_each_member's_sign": {"agree": 2, "disagree": 0}, "on_each_pair's_order": {"agree": 1, "disagree": 0}, "mean_difference": -0.355, "mean_absolute_difference_as_percent_of_the_mean_size": 4.7, "mean_absolute_difference_in_changes_between_members_as_percent_of_their_mean_size": 6.6}, "PBEsol against r²SCAN": {"on_each_member's_sign": {"agree": 2, "disagree": 0}, "on_each_pair's_order": {"agree": 1, "disagree": 0}, "mean_difference": -0.4, "mean_absolute_difference_as_percent_of_the_mean_size": 13.2, "mean_absolute_difference_in_changes_between_members_as_percent_of_their_mean_size": 18.4}}}, {"quantity": "the fall in the conductivity, as a mean over directions, at 300 K with 1e20 defects per cm³, in per cent", "methods_and_checks": ["Each value is from VASP's force constants in that method, our T-matrix for one defect, and phono3py's Boltzmann equation, with our own sum over the three lowest branches. HSE06 and PBEsol take part of their force constants from r²SCAN, so the three aren't independent. Scattering by free carriers is left out, and for dopants that give them the measured added resistivity is typically four times r²SCAN's. For other impurities r²SCAN's is typically off by a factor of 1.6, either way. Both missed our pass mark of 1.5. Defects nearly always lower the conductivity, so the tally of signs says little here."], "members": [{"member": "a charge of 0", "r²SCAN": 33.0, "HSE06": 35.7, "PBEsol": 36.1}, {"member": "a charge of −1", "note": "It's rough in every method, for a reason that its own record gives.", "r²SCAN": 74.9, "HSE06": 74.9, "PBEsol": 69.5}], "agreement": {"margin": 1.0, "all methods": {"on_each_member's_sign": {"agree": 2, "disagree": 0}, "on_each_pair's_order": {"agree": 1, "disagree": 0}}, "HSE06 against r²SCAN": {"on_each_member's_sign": {"agree": 2, "disagree": 0}, "on_each_pair's_order": {"agree": 1, "disagree": 0}, "mean_difference": 1.35, "mean_absolute_difference_as_percent_of_the_mean_size": 2.5, "mean_absolute_difference_in_changes_between_members_as_percent_of_their_mean_size": 6.4}, "PBEsol against r²SCAN": {"on_each_member's_sign": {"agree": 2, "disagree": 0}, "on_each_pair's_order": {"agree": 1, "disagree": 0}, "mean_difference": -1.15, "mean_absolute_difference_as_percent_of_the_mean_size": 7.9, "mean_absolute_difference_in_changes_between_members_as_percent_of_their_mean_size": 20.3}}}, {"quantity": "the guest's mean stiffness against being moved alone, as a change in per cent from that of the atom that it replaces", "methods_and_checks": ["Each value is from VASP's force constants in that method, our T-matrix for one defect, and phono3py's Boltzmann equation, with our own sum over the three lowest branches. HSE06 and PBEsol take part of their force constants from r²SCAN, so the three aren't independent. Scattering by free carriers is left out, and for dopants that give them the measured added resistivity is typically four times r²SCAN's. For other impurities r²SCAN's is typically off by a factor of 1.6, either way. Both missed our pass mark of 1.5."], "members": [{"member": "a charge of 0", "r²SCAN": 22.0, "HSE06": 13.0, "PBEsol": 32.0}, {"member": "a charge of −1", "note": "It's rough in every method, for a reason that its own record gives.", "r²SCAN": 14.0, "HSE06": -16.0, "PBEsol": 33.0}], "agreement": {"margin": 2.0, "all methods": {"on_each_member's_sign": {"agree": 1, "disagree": 1}, "on_each_pair's_order": {"agree": 0, "disagree": 0, "too_close_to_tell": 1}}, "HSE06 against r²SCAN": {"on_each_member's_sign": {"agree": 1, "disagree": 1}, "on_each_pair's_order": {"agree": 1, "disagree": 0}, "mean_difference": -19.5, "mean_absolute_difference_as_percent_of_the_mean_size": 108.3, "mean_absolute_difference_in_changes_between_members_as_percent_of_their_mean_size": 262.5}, "PBEsol against r²SCAN": {"on_each_member's_sign": {"agree": 2, "disagree": 0}, "on_each_pair's_order": {"agree": 0, "disagree": 0, "too_close_to_tell": 1}, "mean_difference": 14.5, "mean_absolute_difference_as_percent_of_the_mean_size": 80.6, "mean_absolute_difference_in_changes_between_members_as_percent_of_their_mean_size": 112.5}}}]}